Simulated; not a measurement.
{"formula": "VRh2Ir8", "space_group": "C2/m", "property": "optical response and colour of a metal", "method": {"name": "r²SCAN", "program": "dft", "known_error": "In our tests on 21 metals, its reflectance near 633 nm missed the measured one by 4 percentage points in the median, but by 19 to 28 in copper, TiN and AuAl₂, and in an earlier test by 38 in VN."}, "notes": ["The spectrum is that of independent particles, without local fields or spin–orbit coupling. The free electrons' damping isn't calculated, but taken as 0.1 eV. The transitions between bands are smeared by 0.1 eV, and their lifetimes, which would smooth peaks and dips, are left out.", "A reflectance is a flat surface's at normal incidence, and the colour is that of its mirror reflection in daylight. They and ε are means over polarisations. The film is free-standing and has that mean ε, and the sunlight is AM1.5G. The sphere is far smaller than the wavelength, and a value for a range is a mean over photon energy.", "The lowest plasmon is taken as the first energy at which ε₁ rises through zero with an ε₂ under 2, or under 5 if that zero is sharp."], "values": {"unscreened_plasma_energy_of_free_electrons_eV": 5.28, "least_unscreened_plasma_energy_over_polarisations_eV": 5.1, "polarisation_of_plasmon_and_onset": "none, as they are those of the mean ε", "lowest_plasmon_eV": null, "interband_onset_eV": null, "reflectance_percent": {"450 nm": 74, "550 nm": 74, "633 nm": 75, "650 nm": 76}, "permittivity_at_633_nm": {"ε1": -24, "ε2": 41}, "interband_ε2": {"0.5 eV": 231, "0.75 eV": 134, "1 eV": 87, "1.25 eV": 66, "1.5 eV": 54, "2 eV": 39, "3 eV": 21, "5 eV": 7.0}, "plasmonic_quality_−ε1/ε2_at_633_nm": 0.59, "colour_CIELAB": {"L*": 89, "a*": 0, "b*": 1, "C*": 1}, "sunlight_absorbed_by_an_opaque_piece_percent": 22, "daylight_through_a_10_nm_film_percent": 9, "width_of_hyperbolic_range_eV": 0.0, "absorption_of_a_small_sphere_in_water_um2_per_um3": {"400 to 700 nm": 6.8, "700 to 1350 nm": 1.8}, "mean_interband_ε2_from_800_to_2500_nm": 103}, "structure": {"cell": {"a": 13.788, "b": 3.824, "c": 6.046, "beta": 105.28}, "sites": [["V", "2a", 0, 0, 0], ["Rh", "4i", 0.2746, 0, 0.3641], ["Ir", "4i", 0.0906, 0, 0.4483], ["Ir", "4i", 0.1805, 0, 0.9111], ["Ir", "4i", 0.3668, 0, 0.8219], ["Ir", "4i", 0.4563, 0, 0.268]], "relaxed_in": "r²SCAN", "starting_structure": "a calculated one from the Alexandria database"}, "ground_state": {"method": "r²SCAN", "program": "dft", "energy_above_hull_meV_per_atom": 22, "magnetic_order": "none"}, "notes_on_the_results": {"notes": ["The free electrons' plasma energy is 5.28 eV (5.4 at 34° from a, 5.3 at 19° from c and 5.1 along b). The mean ε₁ first rises through zero at 8.82 eV, but with an ε₂ of 3.1 that is too damped to count as a plasmon. With such a loss a zero counts only if its width is under a fifth of its energy, and this one's width is 5.82 eV. The mean ε has no plasmon up to 24 eV.", "The mean ε₂ of the transitions between bands is already over 1 at 0.3 eV, the lowest energy that is looked at, so no onset is given.", "The absorption of a small sphere of it in water has no strong, clear peak between 0.5 and 5 eV, but rises to 46 μm² per μm³ by 5 eV. The sphere's plasmon needs ε₁ near −3.5 and a small ε₂."]}, "run_times": {"this_property": ["r²SCAN single point with independent-particle optics (11 atoms, 432 k-points, 196 bands, k·p interpolation between the k-points): 2.1 min on 16 vCPUs (AMD EPYC)."]}}